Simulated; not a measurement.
{"formula": "SbSBr", "space_group": "Pnma", "property": "Bader charges", "method": {"name": "r²SCAN+rVV10, with Bader's analysis of the density", "program": "our DFT code", "known_error": "In our tests on over 100 crystals, our DFT code's and VASP's mean charges of an element differed by 0.01 e in the median, and by about 0.3 e at most, in perchlorates, where our DFT code's match a calculation with all the electrons."}, "notes": ["A Bader charge is not an oxidation state: in a salt it's usually smaller, and in an alloy it also counts how the atoms share the space.", "Our own script averages the atoms' charges, and gives any maximum of the density on a bond between two like atoms of a non-metal or metalloid to those atoms.", "The values leave out spin–orbit coupling.", "The remaining notes are on the crystal's structure and ground state.", "The gap in r²SCAN+rVV10 is typically 20 to 30% too narrow, by our tests."], "structure": {"cell": {"a": 8.332, "b": 3.948, "c": 9.774}, "sites": [["Sb", "4c", 0.1199, 0.25, 0.1331], ["S", "4c", 0.339, 0.25, 0.4531], ["Br", "4c", 0.0129, 0.25, 0.6762]], "relaxed_in": "r²SCAN+rVV10", "starting_structure": "a measured one from the Crystallography Open Database"}, "values": {"mean_charges_e": {"Sb": 1.34, "S": -0.8, "Br": -0.54}, "mean_basin_volumes_Å3": {"Sb": 21.7, "S": 25.5, "Br": 33.2}}, "ground_state": {"method": "r²SCAN+rVV10", "program": "our DFT code", "energy_above_hull_meV_per_atom": 0, "magnetic_order": "none"}, "run_times": {"this_property": ["Our DFT code, r²SCAN+rVV10 single point with Bader charges (12 atoms, 126 k-points): 33 s on 4 vCPUs (AMD EPYC)."]}}